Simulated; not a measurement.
{"formula": "AuAl0.476Ga1.524", "space_group": "Fm-3m", "property": "random alloy", "of": {"alloy": "Au(Al1-xGax)2", "x": 0.762}, "method": {"name": "r²SCAN on a special quasirandom cell of 63 atoms, at 0 K and without the entropy of mixing", "program": "The DFT code, and icet 4.0 for the arrangement", "known_error": "We have no test on such alloys, and in our tests on eight alloys of two metals, the mixing energy missed the measured or fitted one by 17 meV per atom on average, and by 48 in Cu–Au."}, "notes": ["Neither end member was found to have moments, and the cell was calculated without spin.", "The distances are means over each shared site's 4 nearest atoms.", "The formation energy is relative to fcc Au, fcc Al and α-Ga."], "structure": {"cell": {"a": 6.062}, "sites": [["Au", "4a", 0, 0, 0], [{"Al": 0.238, "Ga": 0.762}, "8c", 0.25, 0.25, 0.25]], "relaxed_in": "r²SCAN", "starting_structure": "one between the relaxed AuAl2 and AuGa2, both begun in the structure of AuAl2, which is a measured one from the Crystallography Open Database"}, "values": {"mixing_energy_meV_per_atom": 6.7, "interaction_parameter_eV_per_shared_site": 0.055, "formation_energy_eV_per_atom": -0.28, "density_g_per_cm3": 9.43, "volume_Å3_per_atom": 18.56, "volume_above_vegards_law_percent": -0.8, "mean_nearest_neighbour_distances_Å": {"Au–Al": 2.6, "Au–Ga": 2.63}}, "ground_state": {"method": "r²SCAN", "program": "dft", "energy_above_hull_meV_per_atom": 7}, "notes_on_the_results": {"notes": ["The mixing energy takes the end members on the cell's own k-points, and would be 7.1 meV per atom with them on their usual meshes. In our tests on small cells of metals, the k-points left errors of up to 4 meV per atom in the mixing energy.", "The structure is the supercell's average, in AuAl2's symmetry, and the atoms lie up to 0.07 Å from its sites. A learned potential took the relaxation's first steps, and DFT finished it."]}, "run_times": {"this_property": ["r²SCAN single point, 4 runs (3 atoms): from 3 s (8×8×8 k-mesh, light settings) to 5 s (6×6×6 k-mesh, spin-polarised) on 4 vCPUs (AMD EPYC), summing to 15 s.", "r²SCAN relaxation, 2 runs (3 atoms): 6 s (9×9×9 k-mesh, 5 steps) and 7 s (16×16×16 k-mesh, 4 steps) on 4 vCPUs (AMD EPYC).", "r²SCAN single point with band energies (3 atoms, 9×9×9 k-mesh, bands at 145 k-points): 4 s on 4 vCPUs (AMD EPYC).", "r²SCAN single point with density of states (3 atoms, 14×14×14 k-mesh): 5 s on 4 vCPUs (AMD EPYC).", "r²SCAN+SOC single point with density of states (3 atoms, 14×14×14 k-mesh): 4 s on 16 vCPUs (AMD EPYC).", "The learned potential PET-MAD, first guess at the structure, which DFT may not use (3 atoms): 16 s on 4 vCPUs (AMD EPYC).", "r²SCAN single point, 5 runs (3 atoms): from 5 s (8×8×8 k-mesh, light settings) to 38 s (2,100 k-points) on 4 vCPUs (Intel Xeon), summing to 61 s.", "r²SCAN single point, 2 runs: 12 s (3 atoms, 2,100 k-points) and 5.6 min (63 atoms, 100 k-points) on 16 vCPUs.", "r²SCAN relaxation, 2 runs (3 atoms, 5 steps): 8 s (9×9×9 k-mesh) and 18 s (16×16×16 k-mesh) on 4 vCPUs (Intel Xeon).", "r²SCAN relaxation (63 atoms, 48 k-points, 4 steps): 2.6 min on 16 vCPUs (AMD EPYC).", "r²SCAN single point with band energies (3 atoms, 9×9×9 k-mesh, bands at 132 k-points): 5 s on 4 vCPUs (Intel Xeon).", "The learned potential PET-MAD, relaxations of the shaken end members, with the choice of their supercell (63 atoms): 31 s on 4 vCPUs (AMD EPYC).", "icet and the learned potential PET-MAD, search for a special quasirandom structure, and its relaxation to start DFT from (63 atoms): 27 s on 4 vCPUs (AMD EPYC).", "Together these used 2.5 vCPU-hours.", "Of these, the runs added for a random alloy's supercell (methods run: r²SCAN, a learned potential) used 2.5 vCPU-hours.", "A calculation may also rest on runs that weren't added for it.", "Its runs, timed or not, include those on its pure end members."]}}